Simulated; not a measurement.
{"formula": "AgCu2SbSe4", "space_group": "I-42m", "property": "effective masses", "method": {"name": "HSE06 with spin–orbit coupling and without phonons, as the bare bands' conductivity masses, averaged over each edge's carriers at 300 K", "program": "dft"}, "notes": ["Coordinates of k are in the reciprocal axes of the conventional cell.", "The remaining notes are on the crystal's structure and ground state.", "r²SCAN puts Cu's and Ag's filled d levels too high, so such a compound's gap is typically 0.6 to 1.1 eV too narrow, and can close."], "caution": "Some of these results are doubtful; see the notes after them.", "structure": {"cell": {"a": 5.849, "c": 11.297}, "sites": [["Ag", "2a", 0, 0, 0], ["Cu", "4d", 0, 0.5, 0.25], ["Sb", "2b", 0, 0, 0.5], ["Se", "8i", 0.245, 0.245, 0.3594]], "relaxed_in": "r²SCAN", "starting_structure": "a calculated one from the Alexandria database"}, "values": {"electron_mass_mₑ": 0.066, "electron_mass_in_the_lightest_direction_mₑ": 0.056, "electron_mass_in_the_heaviest_direction_mₑ": 0.072, "electron_density_of_states_mass_mₑ": 0.054, "effective_density_of_conduction_states_at_300_K_per_cm3": 3.1e+17, "hole_mass_mₑ": 0.61, "hole_mass_in_the_lightest_direction_mₑ": 0.54, "hole_mass_in_the_heaviest_direction_mₑ": 0.65, "hole_density_of_states_mass_mₑ": 0.61, "effective_density_of_valence_states_at_300_K_per_cm3": 1.2e+19}, "ground_state": {"method": "r²SCAN", "program": "dft", "energy_above_hull_meV_per_atom": 15, "magnetic_order": "none"}, "notes_on_the_results": {"notes": ["Electrons at 300 K, from the DFT code's levels in HSE06, with spin–orbit coupling. The sums are on a k-mesh of 173,056 points, calculated only where there are carriers. HSE06's levels were found at 76 distinct points, and give a gap of 0.22 eV. The electrons lie in one valley at Γ. Another minimum is 0.26 eV further from the gap, in two valleys at the zone-boundary point k = (0.5, 0.5, 0).", "Over all their valleys, the conductivity mass is 0.072 mₑ in the ab plane and 0.056 along c, with a harmonic mean of 0.066. The density-of-states mass is 0.054 mₑ, and so the complexity factor is 0.7, which is that mass over the conductivity mass's harmonic mean in all three directions, both unrounded, to the power 3/2. Among the calculated states within 0.1 eV of the edge, the next band lies at least 2.00 eV higher at the same wavevector.", "By our limits, HSE06 was made self-consistent on a thinned k-mesh here. In our tests such a mesh left light masses up to 7% off where the direct gap was under 0.8 eV.", "The least direct gap is only 0.22 eV. Light masses often go nearly as that gap, and then share HSE06's error in it. Their mean at 300 K can be well above the mass at the edge itself.", "Holes at 300 K, from the DFT code's levels in HSE06, with spin–orbit coupling. The sums are on a k-mesh of 11,616 points, calculated only where there are carriers. HSE06's levels were found at 109 distinct points, and give a gap of 0.22 eV. The holes lie in one valley at Γ.", "Over all their valleys, the conductivity mass is 0.65 mₑ in the ab plane and 0.54 along c, with a harmonic mean of 0.61. The density-of-states mass is 0.61 mₑ, and so the complexity factor is 1.0, which is that mass over the conductivity mass's harmonic mean in all three directions, both unrounded, to the power 3/2. Among the calculated states within 0.1 eV of the edge, the next band lies at least 0.04 eV lower at the same wavevector."], "on_the_method": {"known_error": "We have no test on so narrow a gap, and in our tests on 15 crystals without moments and with gaps over 1 eV, HSE06's electron masses were typically 10% from the measured ones, while holes' are less sure."}}, "run_times": {"this_property": ["HSE06 single point with band energies, 3 runs (8 atoms, 75 k-points): from 34 s (bands at 3 k-points) to 42 s (bands at 2 k-points) on 16 vCPUs (AMD EPYC), summing to 1.9 min.", "HSE06 single point (8 atoms, 75 k-points): 38 s on 16 vCPUs (AMD EPYC).", "r²SCAN single point with band energies, 2 runs (8 atoms, 32 k-points, bands at 39 k-points): 12 to 18 s each on 4 vCPUs (AMD EPYC).", "HSE06+SOC single point with band energies, 31 runs (8 atoms, 32 k-points): from 2.0 min (bands at 1 k-point) to 6.5 min (bands at 4 k-points) on 16 vCPUs (AMD EPYC), summing to 1.9 h.", "Together these used 31 vCPU-hours."]}}